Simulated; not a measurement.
{"formula": "Ho6WO12", "space_group": "R-3", "property": "effective masses", "method": {"name": "r²SCAN without spin–orbit coupling or phonons, as the bare bands' conductivity masses, averaged over each edge's carriers at 300 K", "program": "Our DFT code and BoltzTraP2 26.3.1"}, "notes": ["A carrier's mass is the harmonic mean over directions.", "The distance to the next band is the least at one k-point, among the states within 0.1 eV of the edge.", "Spin–orbit coupling on its heavy atoms can change the masses markedly.", "Real 4f levels, which are left out, can lie within the gap, and then take the place of a band edge.", "Coordinates of k are in the reciprocal axes of the conventional cell.", "The remaining notes are on the crystal's structure and ground state.", "Ho is calculated as trivalent, with its 4f electrons held in the core, so their moment and levels are left out. Its PAW file is pslibrary's, regenerated with an added f projector that was set by agreement with VASP.", "The gap in r²SCAN is usually too narrow, but the 4f levels that are left out, above all Pr's and Tb's, can really lie inside a wide gap, and make the real one narrower still.", "With spin–orbit coupling a gap in r²SCAN is usually too narrow, so it needn't be nearer the real one than the gap without.", "The ground state's values with spin–orbit coupling are our DFT code's without it, plus the changes that VASP finds in r²SCAN, since our DFT code can't add it with our PAW files that hold 4f electrons in the core."], "caution": "Some of these results are doubtful; see the notes after them.", "structure": {"cell": {"a": 9.699, "c": 9.251}, "sites": [["Ho", "18f", 0.0416, 0.2547, 0.643], ["W", "3a", 0, 0, 0], ["O", "18f", 0.0323, 0.2227, 0.3999], ["O", "18f", 0.037, 0.1835, 0.8872]], "relaxed_in": "r²SCAN", "starting_structure": "a measured one from the Crystallography Open Database"}, "values": {"electron_mass_mₑ": 7.4, "electron_masses_by_direction_mₑ": {"in the ab plane": 12, "along c": 4.3}, "electron_density_of_states_mass_mₑ": 12, "effective_density_of_conduction_states_at_300_K_per_cm3": 1e+21, "conduction_bottom_at": "near k = (0.02, 0.92, 0.03)", "distance_to_the_next_conduction_band_eV": 0.07, "hole_mass_mₑ": 3.4, "hole_masses_by_direction_mₑ": {"in the ab plane": 2.6, "along c": 8.3}, "hole_density_of_states_mass_mₑ": 11, "effective_density_of_valence_states_at_300_K_per_cm3": 9.1e+20, "valence_top_at": "near k = (0.47, −0.4, 0.17)", "distance_to_the_next_valence_band_eV": 0.0}, "ground_state": {"method": "r²SCAN", "program": "our DFT code", "energy_above_hull_meV_per_atom": 0, "magnetic_order_without_4f_moments": "none"}, "notes_on_the_results": {"notes": ["The remaining notes are on the crystal's structure and ground state.", "The ground state's band edges weren't searched for again with spin–orbit coupling, so its gap with that may be too wide."], "on_the_method": {"known_error": "We have no test on bands as narrow as its electrons' and holes', whose masses depend strongly on the functional, and whose real carriers often hop as small polarons."}}, "run_times": {"this_property": ["Our DFT code, r²SCAN single point with band energies, 5 runs (19 atoms, 54 k-points): from 10 s (bands at 46 k-points) to 20 s (bands at 320 k-points) on 16 vCPUs (AMD EPYC), summing to 82 s.", "Our DFT code, r²SCAN single point with band energies, 2 runs (19 atoms, 54 k-points): 9 s (bands at 2 k-points) and 14 s (bands at 28 k-points) on 4 vCPUs (AMD EPYC).", "BoltzTraP2, band interpolation and Boltzmann transport (19 atoms, 6 bands, 593 irreducible k-points): 32 s on 4 vCPUs (AMD EPYC).", "Together these used 26 vCPU-minutes."]}}